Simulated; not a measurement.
{"formula": "ZnSnAs2", "space_group": "P-4m2", "property": "refractive index and optical absorption", "method": {"name": "r²SCAN+rVV10 by independent particles, moved to HSE06's gap, without excitons, local fields, phonons or spin–orbit coupling", "program": "dft", "known_error": "In our tests on 54 crystals with direct gaps over 1.2 eV, it missed the refractive index measured below the gap by 3% on average, while Abbe numbers were about a quarter too high, and absorption near the edge was often only half the measured."}, "notes": ["The remaining notes are on the crystal's structure and ground state.", "The ground state's two gaps alone don't show whether spin–orbit coupling has inverted the bands."], "caution": "Some of these results are doubtful; see the notes after them.", "values": {"refractive_index_at_long_wavelengths": 3.61, "electronic_permittivity": 13.0, "refractive_index_at_589_nm": 4.23, "refractive_index_at_589_nm_by_polarisation": {"across c": 4.15, "along c": 4.4}, "birefringence_at_long_wavelengths": 0.012, "birefringence_at_589_nm": 0.25, "abbe_number": null, "onset_of_direct_absorption_at_1_per_μm_eV": 0.58, "onset_above_band_gap_eV": 0.05, "onset_of_direct_absorption_at_10_per_μm_eV": 1.83, "direct_absorption_at_589_nm_per_μm": 19, "efficiency_of_an_ideal_solar_cell_0.5_μm_thick_by_direct_absorption_percent": 15.0}, "measured": ["Measured on ZnSnAs2 (I-42d): electronic permittivity 13 (in the basal plane)."], "structure": {"cell": {"a": 4.143, "c": 5.81}, "sites": [["Zn", "1a", 0, 0, 0], ["Sn", "1c", 0.5, 0.5, 0.5], ["As", "2g", 0, 0.5, 0.2244]], "relaxed_in": "r²SCAN+rVV10", "starting_structure": "a calculated one from the Materials Project"}, "ground_state": {"method": "r²SCAN+rVV10", "program": "dft", "energy_above_hull_meV_per_atom": 0, "magnetic_order": "none"}, "notes_on_the_results": {"notes": ["Every transition is moved up by 0.37 eV, which makes the least direct gap 0.53 eV, as in HSE06. That is also its band gap.", "The transition across r²SCAN+rVV10's least direct gap, at Γ, is allowed: its Kane energy 2|p|²/m is 7.60 eV, as a mean over polarisations (11 across c and 0.00 along c). That is summed over the 2 transitions within about 0.03 eV of the lowest.", "Some polarisation reaches 1 per μm at 0.55 eV, and at 0.80 eV all of them do, a spread of 0.25 eV. By axis, it is first reached at 0.55 eV across c and 0.80 eV along c.", "Up to 8 eV, the mean ε₂, smoothed, has peaks of 10 at 2.3 eV and 21 at 4.3 eV.", "Light of 589 nm lies above the direct gap, so the index there is the real part of a complex one, which we haven't tested and which can change fast with the wavelength. The mean index doesn't rise from 656 nm to 486, where it is 4.01 and 3.55, so it has no Abbe number.", "Sunlight (AM1.5G) offers 65.9 mA/cm² above the band gap of 0.53 eV, of which a film 500 nm thick on a mirror, with no reflection at its front, absorbs 61.8. With only the radiative loss of a perfect absorber with that gap, a film's efficiency would be 15.0%. That is as uncertain as the absorption near the edge.", "The shift exceeds the gap that it corrects, so the strength of the absorption near the edge is uncertain.", "Spin–orbit coupling, which is left out, narrows the least direct gap by 0.12 eV, and may move the onsets by as much.", "The onsets share the error of HSE06's gap. In our tests on 27 semiconductors to which it gave under 1 eV, HSE06 missed the measured gap by 0.2 eV on average.", "The remaining notes are on the crystal's structure and ground state.", "In r²SCAN+rVV10, a gap as narrow as this crystal's is often half the real one, or less."]}, "run_times": {"this_property": ["HSE06 single point with band energies, 2 runs (4 atoms, 245 k-points): 19 s (bands at 2 k-points) and 23 s (bands at 5 k-points) on 16 vCPUs (AMD EPYC).", "r²SCAN+rVV10 single point with independent-particle optics, 2 runs (4 atoms, 288 k-points): 12 s (1 k-point for the optics, 6 empty bands) and 3.0 min (19 empty bands) on 4 vCPUs (AMD EPYC).", "Together these used 24 vCPU-minutes."]}}